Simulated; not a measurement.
{"formula": "CsCuO2", "space_group": "Cmcm", "property": "phonon spectrum", "method": {"name": "harmonic phonons by finite displacements in r²SCAN", "program": "The DFT code for the forces and phonopy 4.13 for the interpolation, with our own scripts for the force constants and sums", "known_error": "In our tests of r²SCAN on insulators without moments, the highest optical frequency at Γ, without any longitudinal shift, was typically 1.3% from the measured one (91 crystals) and the entropy at 298 K 1.2% (62), with nine in ten within about 6 and 4%, but one soft polar mode was 30% too low."}, "notes": ["The force constants are from frozen waves at 6 distinct wavevectors, on a superlattice that is at least 10 Å across.", "The LO–TO splitting is from Born charges and ε∞ found by perturbation theory with r²SCAN.", "The optical frequencies at Γ are without the shift of the longitudinal modes.", "The sums over the modes are given whether or not the crystal survives to each temperature, and leave out anharmonicity and thermal expansion.", "An instability between the calculated wavevectors could be missed, as could a weak one to a uniform strain.", "The Debye temperature is that of a Debye spectrum with the same mean frequency, and can lie far from the usual one, which rests on the sound waves.", "The dispersion's lines are in the reciprocal axes of the conventional cell, and run from Γ up to the wave that doubles the primitive cell. A point with * is interpolated, which is least sure for the lowest branches, and can make a real mode imaginary. At ζ = 0 the longitudinal modes have their shift for that direction.", "Wavevectors q are in the reciprocal axes of the conventional cell. After ≡ comes the shortest equivalent one.", "The remaining notes are on the crystal's structure and ground state.", "In our tests on oxides and fluorides of Cu or Ag that is beyond divalent, the gap in r²SCAN was typically 45 to 65% narrower than HSE06's, which may itself be too wide."], "values": {"has_imaginary_modes": false, "highest_frequency_cm-1": 710, "optical_frequencies_at_gamma_cm-1": [55, 56, 60, 72, 92, 100, 109, 121, 195, 228, 264, 331, 372, 472, 511, 609, 612, 621, 624, 631, 680], "highest_longitudinal_frequency_at_gamma_cm-1": 710, "frequencies_at_zone_boundary_cm-1": {"q = (1/2, 1/2, 0)": [31, 34, 47, 54, 63, 68, 82, 94, 106, 123, 139, 196, 226, 264, 345, 372, 474, 511, 606, 612, 621, 623, 632, 682], "q = (1, 0, 0) ≡ (0, 1, 0)": [32, 36, 37, 43, 59, 69, 88, 96, 97, 103, 124, 195, 227, 268, 331, 372, 473, 510, 606, 612, 624, 626, 631, 700], "q = (0, 0, 1/2)": [40, 40, 52, 52, 69, 69, 96, 96, 138, 138, 174, 174, 261, 261, 281, 281, 548, 548, 604, 604, 610, 610, 687, 687], "q = (1/2, 1/2, 1/2)": [43, 43, 61, 61, 76, 76, 93, 93, 139, 139, 182, 182, 259, 259, 288, 288, 549, 549, 603, 603, 611, 611, 670, 670], "q = (1, 0, 1/2) ≡ (0, 1, 1/2)": [43, 43, 48, 48, 75, 75, 94, 94, 138, 138, 174, 174, 259, 259, 280, 280, 554, 554, 601, 601, 613, 613, 670, 670]}, "dispersion_cm-1": {"(ζ, 0, 0)": {"ζ = 0": [0, 0, 0, 55, 56, 60, 72, 101, 109, 121, 125, 195, 228, 264, 352, 372, 472, 511, 609, 612, 621, 624, 631, 680], "ζ = 1/4*": [17, 19, 40, 54, 56, 69, 69, 107, 117, 120, 122, 195, 227, 264, 351, 372, 473, 511, 608, 612, 621, 623, 632, 679], "ζ = 1/2*": [34, 38, 47, 54, 62, 64, 75, 103, 106, 123, 137, 196, 226, 264, 346, 372, 474, 511, 606, 612, 621, 623, 632, 682], "ζ = 3/4*": [39, 42, 46, 56, 57, 61, 86, 92, 98, 124, 125, 195, 226, 266, 337, 372, 473, 510, 606, 612, 623, 625, 631, 692], "ζ = 1": [32, 36, 37, 43, 59, 69, 88, 96, 97, 103, 124, 195, 227, 268, 331, 372, 473, 510, 606, 612, 624, 626, 631, 700]}, "(0, ζ, 0)": {"ζ = 0": [0, 0, 0, 55, 56, 60, 72, 92, 101, 121, 138, 195, 228, 264, 331, 372, 472, 511, 609, 612, 621, 624, 631, 702], "ζ = 1/4*": [6, 11, 26, 53, 54, 60, 72, 94, 101, 122, 134, 195, 227, 265, 331, 372, 472, 511, 609, 612, 622, 624, 631, 702], "ζ = 1/2*": [15, 21, 48, 51, 51, 59, 71, 95, 102, 123, 124, 195, 227, 266, 331, 372, 473, 510, 607, 612, 624, 624, 631, 701], "ζ = 3/4*": [25, 31, 42, 47, 59, 69, 74, 96, 103, 110, 124, 195, 227, 267, 331, 372, 473, 510, 606, 612, 624, 626, 631, 701], "ζ = 1": [32, 36, 37, 43, 59, 69, 88, 96, 97, 103, 124, 195, 227, 268, 331, 372, 473, 510, 606, 612, 624, 626, 631, 700]}, "(0, 0, ζ)": {"ζ = 0": [0, 0, 0, 56, 60, 65, 72, 92, 101, 109, 121, 195, 228, 264, 331, 372, 472, 511, 609, 621, 624, 631, 680, 710], "ζ = 1/8*": [8, 9, 35, 59, 60, 72, 89, 93, 106, 108, 115, 206, 224, 251, 328, 365, 483, 515, 604, 619, 622, 640, 674, 709], "ζ = 1/4*": [18, 27, 45, 59, 61, 72, 93, 105, 107, 123, 145, 213, 219, 229, 318, 344, 508, 527, 598, 612, 617, 656, 657, 706], "ζ = 3/8*": [28, 47, 50, 51, 63, 71, 94, 99, 113, 148, 177, 196, 206, 256, 302, 308, 536, 541, 599, 604, 611, 633, 673, 699], "ζ = 1/2": [40, 40, 52, 52, 69, 69, 96, 96, 138, 138, 174, 174, 261, 261, 281, 281, 548, 548, 604, 604, 610, 610, 687, 687]}}, "density_of_states": {"bin_width_cm-1": 40, "percent_of_modes": [5, 21, 13, 5, 4, 7, 4, 3, 4, 1, 0, 1, 3, 5, 1, 15, 7, 2]}, "mean_frequency_cm-1": 294, "mean_frequency_by_element_cm-1": {"Cs": 63, "Cu": 280, "O": 417}, "debye_temperature_of_the_mean_frequency_K": 565, "widest_gap_cm-1": 100, "branch_groups": [{"branches": 16, "range_cm-1": [0, 372], "kinetic_energy_percent": {"Cs": 37, "O": 33, "Cu": 30}}, {"branches": 2, "range_cm-1": [472, 554], "kinetic_energy_percent": {"O": 98}}, {"branches": 6, "range_cm-1": [598, 710], "kinetic_energy_percent": {"O": 80, "Cu": 20}}], "zero_point_energy_meV_per_atom": 54.8, "vibrational_free_energy_meV_per_atom": {"50 K": 54, "100 K": 49, "200 K": 31, "298 K": 4, "600 K": -115, "1000 K": -329}, "vibrational_entropy_J_per_K_mol_atoms": {"50 K": 5.5, "100 K": 12.3, "200 K": 22.2, "298 K": 29.7, "600 K": 45.0, "1000 K": 57.3}, "isochoric_heat_capacity_J_per_K_mol_atoms": {"50 K": 7.6, "100 K": 12.0, "200 K": 17.0, "298 K": 20.1, "600 K": 23.4, "1000 K": 24.4}, "isochoric_specific_heat_at_298_K_J_per_g_K": 0.351, "mean_on_site_force_constant_N_per_m": {"Cs": 35, "Cu": 451, "O": 209}, "rms_displacement_along_one_axis_at_298_K_Å": {"Cs": 0.152, "Cu": 0.118, "O": 0.146}, "rms_displacement_along_one_axis_at_0_K_Å": {"Cs": 0.048, "Cu": 0.043, "O": 0.067}, "rms_displacement_by_axis_at_298_K_Å": {"Cs": {"a": 0.152, "b": 0.141, "c": 0.161}, "Cu": {"a": 0.143, "b": 0.12, "c": 0.084}, "O": {"a": 0.199, "b": 0.124, "c": 0.096}}}, "structure": {"cell": {"a": 5.32, "b": 12.168, "c": 5.418}, "sites": [["Cs", "4c", 0, 0.1847, 0.25], ["Cu", "4c", 0, 0.4983, 0.25], ["O", "8f", 0, 0.4002, -0.0032]], "relaxed_in": "r²SCAN", "starting_structure": "a measured one from the Crystallography Open Database"}, "ground_state": {"method": "r²SCAN", "program": "dft", "energy_above_hull_meV_per_atom": 0, "magnetic_order": "none"}, "notes_on_the_results": {"notes": ["The zone's boundary is listed only where a wave doubles the cell. The softest mode there has 49% of its kinetic energy on Cs, 35% on Cu and 16% on O."]}, "run_times": {"this_property": ["r²SCAN single point, 9 runs (8 atoms, 128 k-points): 16 to 29 s each on 4 vCPUs (AMD EPYC), summing to 2.9 min.", "r²SCAN single point, 25 runs (16 atoms, 64 k-points): 9 to 13 s each on 16 vCPUs (AMD EPYC), summing to 4.8 min.", "r²SCAN DFPT permittivity and Born charges with their ground state (8 atoms, 96 k-points, further k-points of its own for the field's response): 10 s on 16 vCPUs (AMD EPYC).", "phonopy, phonon spectrum and thermal properties from given force constants (8 atoms): 3 s on 4 vCPUs (AMD EPYC).", "phonopy, phonon density of states from given force constants (8 atoms): 2 s on 4 vCPUs (AMD EPYC).", "phonopy, phonon dispersion from given force constants (8 atoms): 1 s on 4 vCPUs (AMD EPYC).", "Together these used 91 vCPU-minutes."]}}